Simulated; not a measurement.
{"formula": "WSb2O6", "space_group": "P2_1", "property": "band gap", "method": {"name": "HSE06, without phonons or spin–orbit coupling, but for the values that name the coupling", "program": "dft", "known_error": "In our tests on 25 oxides of early transition metals to which it gave 2 to 4 eV, HSE06 missed the measured gap, mostly an edge of absorption, by 0.4 eV on average, and was usually too wide."}, "notes": ["The change that spin–orbit coupling makes to the gap is from HSE06 made self-consistent with it.", "Coordinates of k are in the reciprocal axes of the conventional cell."], "values": {"band_gap_eV": 2.71, "gap_type": "indirect, but nearly direct", "valence_top_at": "Γ", "conduction_bottom_at": "zone-boundary point k = (0, 0, 0.5)", "least_direct_gap_eV": 2.73, "least_direct_gap_at": "Γ", "band_gap_with_spin_orbit_eV": 2.64, "gap_type_with_spin_orbit": "indirect", "least_direct_gap_with_spin_orbit_eV": 2.71}, "measured": ["Measured on Sb2WO6 (P-1): band gap 2.38 eV (nanostructure, UV-vis absorption edge of a suspension).", "Measured on Sb2WO6 (P-1): band gap 2.42 eV (nanostructure, UV-vis absorption edge of a suspension)."], "structure": {"cell": {"a": 5.578, "b": 4.989, "c": 9.289, "beta": 96.79}, "sites": [["W", "2a", 0.2432, 0, 0.4904], ["Sb", "2a", 0.1155, 0.5091, 0.1679], ["Sb", "2a", 0.3862, 0.4025, 0.8311], ["O", "2a", 0.0331, 0.6838, 0.5588], ["O", "2a", 0.1108, 0.2736, 0.9338], ["O", "2a", 0.2337, 0.8064, 0.3153], ["O", "2a", 0.2699, 0.096, 0.6877], ["O", "2a", 0.3861, 0.6452, 0.0618], ["O", "2a", 0.463, 0.2372, 0.443]], "relaxed_in": "r²SCAN", "starting_structure": "a calculated one from the Materials Project"}, "ground_state": {"method": "r²SCAN", "program": "dft", "energy_above_hull_meV_per_atom": 0, "band_gap_eV": 2.05, "band_gap_with_spin_orbit_eV": 1.98, "magnetic_order": "none"}, "run_times": {"this_property": ["HSE06 single point with band energies, 2 runs (18 atoms): 16 s (18 k-points, bands at 2 k-points) and 49 s (36 k-points, bands at 5 k-points) on 16 vCPUs (AMD EPYC).", "HSE06+SOC single point with band energies (18 atoms, 18 k-points, bands at 2 k-points): 6.1 min on 16 vCPUs (Intel Xeon).", "Together these used 1.9 vCPU-hours."]}}